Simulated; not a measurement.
{"formula": "SrWON2", "space_group": "P1", "property": "point defect", "of": {"defect": "Sr vacancy", "site": ["Sr", "1a", 0.4874, 0.5349, 0.4836]}, "method": {"name": "r²SCAN supercell at one k-point, searched from several starting structures in PBEsol, corrected for its size, and set against HSE06's band edges", "program": "VASP 6.6.1, with our DFT code for the band edges and the permittivity, and pydefect 0.10.1 for the correction"}, "notes": ["Only the nearest neighbours are listed, so longer bonds may be left out."], "caution": "Some of these results are doubtful; see the notes after them.", "structure": {"cell": {"a": 5.613, "b": 5.664, "c": 9.802, "alpha": 74.53, "beta": 73.71, "gamma": 60.72}, "sites": [["Sr", "1a", 0, 0, 0], ["Sr", "1a", 0.2345, 0.2729, 0.2445], ["Sr", "1a", 0.4874, 0.5349, 0.4836], ["Sr", "1a", 0.7432, 0.7678, 0.7451], ["W", "1a", 0.1028, 0.1576, 0.6115], ["W", "1a", 0.386, 0.3946, 0.8575], ["W", "1a", 0.6352, 0.6164, 0.1075], ["W", "1a", 0.8409, 0.9211, 0.3731], ["O", "1a", 0.2469, 0.7507, 0.2658], ["O", "1a", 0.2693, 0.1867, 0.7797], ["O", "1a", 0.4949, 0.0039, 0.036], ["O", "1a", 0.773, 0.7159, 0.2675], ["N", "1a", 0.0091, 0.5044, 0.5214], ["N", "1a", 0.2609, 0.7146, 0.7431], ["N", "1a", 0.4762, 0.5272, 0.0013], ["N", "1a", 0.5114, 1.0057, 0.5053], ["N", "1a", 0.7396, 0.2472, 0.2466], ["N", "1a", 0.7596, 0.2258, 0.7665], ["N", "1a", 0.9836, 0.507, 1.0007], ["N", "1a", 0.9972, 0.029, 0.4967]], "relaxed_in": "r²SCAN", "starting_structure": "a calculated one from the Open Quantum Materials Database"}, "values": {"host_band_gap_eV": 1.41, "stable_charges": null, "transition_levels": [{"charges": "+4/+2", "above_valence_band_eV": null, "below_conduction_band_eV": null}, {"charges": "+2/+1", "above_valence_band_eV": null, "below_conduction_band_eV": null}, {"charges": "+1/-2", "above_valence_band_eV": null, "below_conduction_band_eV": null}], "formation_energy_with_fermi_level_at_valence_band_top_eV": {"+4": 1.27, "+3": null, "+2": null, "+1": null, "0": 4.52, "-2": 5.62}, "formation_energy_with_fermi_level_in_mid_gap_eV": null, "growth_for_these_energies": {"chemical_potentials_from_elements_at_0_K_eV": {"Sr": -2.44}, "in_equilibrium_with": ["solid W₂N₃ from the Materials Project", "solid Sr₃W₂N₆ (structure by analogy)", "solid Sr₂W₂O₃N₃ from our own calculations"]}}, "ground_state": {"method": "r²SCAN", "program": "our DFT code", "energy_above_hull_meV_per_atom": 0, "magnetic_order": "none"}, "notes_on_the_results": {"notes": ["Charges from +4 to −2 were calculated, in a supercell of 60 atoms whose images lie 9.7 Å apart. There, at one mean-value k-point, away from Γ, VASP relaxed 76 defect structures with PBEsol, and then, with r²SCAN, the best at each charge that the defect held. A relaxation stops, often at its first step in the second functional, once it is predicted to gain under 4 meV more in the first or 8 meV in the second, and that gain is counted. One that runs out of steps may have up to 50 meV left. The size correction (after Kumagai and Oba) uses a static permittivity of 26 to 74 by axis. Of three sites it is on the one that is lowest at a charge of −2, by 0.00 and 0.11 eV in PBEsol. Its other charges were started only there, and on another site its levels may differ. Of the four sites that Sr has, only three were calculated.", "Aligned by the mean electrostatic potential, HSE06's valence-band top lies 0.45 eV below r²SCAN's, and its conduction-band bottom 0.13 eV above r²SCAN's, whose gap is 0.82 eV with the supercell's settings. These values leave out spin–orbit coupling, which narrows the ground state's gap by 0.02 eV. Unless it is said below, a deep level stays put while those edges move, so its depth changes by that edge's shift.", "The level (+1/−2) isn't settled: at a charge of +1, the search for a trapped electron found only one that has at most a quarter of its orbital on any one atom, and whose depth this method can't give. Such a carrier can still be a small polaron that one atom shares with its neighbours. By r²SCAN or r²SCAN+rVV10, with the self-interaction taken out, most that we examined had over two thirds of their orbital on seven atoms. The charge of +2 may not be stable at all, since the state at a charge of −1 may lie lower. The charge of −2 may not be stable at all, since the state at a charge of +1 may lie lower.", "At a charge of −2, its 2 nearest O (at first 2.55 to 2.58 Å away) move about 0.15 Å outwards, and its 8 nearest N (at first 2.69 to 2.97 Å away) move about 0.05 Å outwards. At a charge of +2, one N atom nearby moves 1.4 Å, and then has 1 N at 1.22 Å. At a charge of +4, one N atom nearby moves 1.4 Å, and then has 1 N at 1.29 Å, while one other N atom moves 1.4 Å towards the site, and 3 atoms have between them formed 2 N–N bonds of 1.30 Å.", "By these energies the crystal can't form from N₂ and O₂ at 1000 K and 1 bar (−1.03 eV for N and −1.10 eV for O), so the growth that needs the least of those gases is taken, whether or not it is the best.", "At a charge of +2 at least one starting structure didn't settle, or rearranged the whole cell, and is left out. At a charge of 0 or above, the vacancy's holes can bond the anions around it in many ways. So further starting structures brought those anions together, or moved one towards the empty site. The most promising new structures, if any, were also relaxed in r²SCAN, and count where it finds them clearly lower. A still lower one isn't ruled out.", "Where this defect's charge is +4, +3 or +2, an atom has left its site, or a carrier lies some way off, so the defect has no clear centre. The size correction's point charge is then put at whichever of several places, among the defect's parts, makes the correction largest. One point charge describes so extended a defect only roughly, so those energies and their levels are less sure.", "A state at a charge of +1 isn't counted, since a carrier might trap itself more deeply. At a charge of +1 the search for a trapped electron found one that is bound, but only 25% of it lies on its leading atom.", "There is only a bound on the energy at a charge of +1, so the levels on either side aren't settled, and nor is the energy in mid-gap. A charge of −1 may be stable too, since there is only a bound on its energy.", "These numbers aren't settled, and are only for information. The charges that came out stable are +4, +2 and −2.", "At one or more charges, the potentials at the distant atoms, on which the correction for the supercell's size is aligned, disagree among themselves. So that correction is unusually uncertain there, and the values that it's likeliest to spoil aren't given.", "The remaining notes are on the crystal's structure and ground state.", "At its size, the gap in r²SCAN is typically 20 to 40% too narrow, by our tests, and can be under half the real one."], "on_the_method": {"known_error": "This sort of defect wasn't checked systematically, but donors' levels deeper than 0.1 eV were 0.4 eV from measured ones on average, and anion vacancies' 0.6 eV; formation energies were 0.5 eV off for Schottky and Frenkel pairs, nearly all in halides, and a like calculation of neutral oxygen vacancies was 0.8 eV off."}}, "run_times": {"this_property": ["Our DFT code, r²SCAN single point (20 atoms, 32 k-points): 16 s on 4 vCPUs (AMD EPYC).", "Our DFT code, HSE06 single point with band energies (20 atoms, 75 k-points, bands at 1 k-point): 3.2 min on 32 vCPUs (AMD EPYC).", "Our DFT code, r²SCAN single point with band energies (20 atoms, 75 k-points, bands at 4 k-points): 12 s on 16 vCPUs (AMD EPYC).", "Our DFT code, r²SCAN DFPT Γ-point phonons, permittivity and Born charges with their ground state (20 atoms, 108 k-points, further k-points of its own for the field's response): 4.7 min on 16 vCPUs (AMD EPYC).", "pydefect, finite-size charge corrections, 56 runs: 2 to 4 s each on 4 vCPUs, summing to 2.2 min.", "Its runs, timed or not, include those on the perfect crystal, and any on an element, but not those behind its hull of competing phases."]}}